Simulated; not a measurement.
{"formula": "CaSeBr", "space_group": "C2/m", "property": "band gap", "method": {"name": "HSE06, without phonons or spin–orbit coupling, but for the values that name the coupling", "program": "dft", "known_error": "In our tests on 150 semiconductors to which it gave 1 to 4 eV, HSE06 missed the measured gap by 0.3 eV on average, and was up to about 1 eV too narrow in ionic ones."}, "notes": ["HSE06's band edges were sought on its k-mesh, at points where the ground state's bands lie at or near their edges, and where its own levels pointed to a narrower gap. So a place that symmetry doesn't fix is usually taken from those bands, and is only rough.", "Coordinates of k are in the reciprocal axes of the conventional cell."], "structure": {"cell": {"a": 7.079, "b": 13.723, "c": 4.123, "beta": 125.66}, "sites": [["Ca", "4g", 0, 0.1378, 0], ["Se", "4i", 0.2092, 0, 0.7298], ["Br", "4h", 0, 0.2894, 0.5]], "relaxed_in": "r²SCAN+rVV10", "starting_structure": "a calculated one from the Alexandria database"}, "values": {"band_gap_eV": 1.79, "gap_type": "indirect", "valence_top_at": "zone-boundary point k = (0, 1, 0)", "conduction_bottom_at": "near k = (0.5, 0, 0)", "least_direct_gap_eV": 2.07, "least_direct_gap_at": "near k = (0.5, 0, 0)", "band_gap_with_spin_orbit_eV": 1.77}, "ground_state": {"method": "r²SCAN+rVV10", "program": "dft", "energy_above_hull_meV_per_atom": 31, "band_gap_eV": 1.15, "magnetic_order": "none"}, "notes_on_the_results": {"notes": ["The gap with spin–orbit coupling is HSE06's, less the 0.02 eV that the coupling takes from the gap in r²SCAN on this structure."]}, "run_times": {"this_property": ["HSE06 single point with band energies (6 atoms, 105 k-points, bands at 5 k-points): 19 s on 16 vCPUs (Intel Xeon).", "r²SCAN single point, 2 runs (6 atoms): 8 s (60 k-points) and 17 s (240 k-points) on 4 vCPUs (Intel Xeon).", "r²SCAN single point with band energies, 2 runs (6 atoms, 60 k-points): 8 s (bands at 16 k-points) and 19 s (bands at 123 k-points) on 4 vCPUs (Intel Xeon).", "r²SCAN+SOC single point with band energies (6 atoms, 60 k-points, with a search for the band edges over many further k-points): 12 s on 16 vCPUs (Intel Xeon).", "Together these used 12 vCPU-minutes.", "Of these, the runs added for a study of the band edges with spin–orbit coupling (methods run: r²SCAN, r²SCAN+SOC) used 6.7 vCPU-minutes.", "A calculation may also rest on runs that weren't added for it."]}}